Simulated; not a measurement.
{"formula": "Ba2AlMoO6", "space_group": "C2/m", "property": "magnetic ordering temperature, exchange couplings and magnons", "method": {"name": "r²SCAN+U (U = 2.7 eV on Mo) fit to collinear orders' energies, with a classical Monte Carlo", "program": "The DFT code and UppASD 6.0.2", "known_error": "On oxides and fluorides with a U it was mostly too low, and came within a quarter of the measured ordering temperature for 7 of 9 in our first test but only 1 of 11 in a second, where it gave 0.1 to 2 times the measured one, and it was far too high for a ferromagnetic iodide."}, "notes": ["These values belong to the calculated collinear order, which may well not be the real one, and another order would have others.", "The couplings are from the energies of collinear orders, with the relaxed crystal held. 20 runs were made, in cells of up to 80 atoms. The k-meshes have 8 to 16 points.", "The Curie–Weiss temperature is much rougher than an ordering temperature, and can have the wrong sign where couplings compete.", "A coupling's neighbours are the number of such pairs that an atom of its first site has, on average.", "With the same couplings, quantum spins S would have mean-field and Curie–Weiss temperatures (S + 1)/S times as large as these classical ones.", "With a U the couplings and magnons may still be too strong. Classical spins order too low, which can hide that in the temperature.", "An element's sites are numbered as they come in the structure.", "The remaining notes are on the crystal's structure and ground state.", "The gap in r²SCAN+U may be too narrow, but a U on Mo or W can also open a gap in a crystal that is really a metal.", "r²SCAN+U can choose the wrong magnetic order, or give one to a crystal that really has none.", "A U can give moments to a compound with one d electron that really has none, as it does the metal SrVO₃, and VO₂, whose ions really pair.", "With a U, an order of the d orbitals can distort a crystal far more than it really does."], "caution": "Some of these results are doubtful; see the notes after them.", "structure": {"cell": {"a": 10, "b": 5.674, "c": 9.868, "beta": 107.46}, "sites": [["Ba", "4i", 0.1273, 0, 0.382], ["Ba", "4i", 0.2845, 0, 0.8501], ["Al", "4i", 0.3917, 0, 0.2116], ["Mo", "2a", 0, 0, 0], ["Mo", "2d", 0, 0.5, 0.5], ["O", "4i", 0.205, 0, 0.1128], ["O", "4i", 0.3715, 0, 0.6073], ["O", "8j", 0.0402, 0.2552, 0.8808], ["O", "8j", 0.1157, 0.2766, 0.6458]], "relaxed_in": "r²SCAN+U (U = 2.7 eV on Mo)", "starting_structure": "a calculated one from the Alexandria database"}, "values": {"neel_temperature_K": 8.4, "mean_field_temperature_K": 19, "curie_weiss_temperature_K": -15, "model_keeps_the_order": null, "magnon_bandwidth_meV": null, "mean_spins_with_what_they_induce_μB": {"Mo1": 1.0, "Mo2": 1.0}, "chief_couplings": [{"pair": "Mo2–Mo2", "distance_Å": 5.67, "neighbours": 2, "spins": "opposed", "J_meV": -1.18}, {"pair": "Mo2–Mo2", "distance_Å": 5.75, "neighbours": 2, "spins": "opposed", "J_meV": 0.06}, {"pair": "Mo2–Mo2", "distance_Å": 5.75, "neighbours": 2, "spins": "parallel", "J_meV": 0.04}, {"pair": "Mo1–Mo2", "distance_Å": 5.69, "neighbours": 4, "spins": "half opposed", "J_meV": 0.21}, {"pair": "Mo1–Mo2", "distance_Å": 5.88, "neighbours": 2, "spins": "opposed", "J_meV": -1.81}, {"pair": "Mo1–Mo1", "distance_Å": 5.75, "neighbours": 2, "spins": "opposed", "J_meV": -0.06}]}, "ground_state": {"method": "r²SCAN+U", "program": "dft", "energy_above_hull_meV_per_atom": 70, "magnetic_order": "antiferromagnetic"}, "notes_on_the_results": {"notes": ["They are fitted to E = −Σ J e·e over pairs of unit vectors, so a positive J favours parallel spins. There are 11 couplings, out to 8.2 Å, which take in those of longer bonds. Of the couplings, 4 are too small to tell from none, and taken as none. The fit has no separate term for one bond within that reach, at 8.17 Å, so its coupling is either missing or taken in by others. The fit misses the energies by 0.02 meV per spin, where those energies span 5.2 meV per spin.", "All of one atom's couplings add up to: Mo1 +3.73, Mo2 +5.93 meV. In such a sum each counts as positive where it favours this order. In the model, parallel spins lie 4.4 meV per spin above this order, with the structure held.", "Cooled in UppASD, the model ends in a spiral or canted state, 0.02 meV per spin below this order. That gain is 0.9% of the cooled state's energy. In that state the Mo1–Mo2 pairs at 5.69 Å that are opposed in this order have a mean cosine of 0.00, and the Mo1–Mo2 pairs at 5.69 Å that are parallel in this order have a mean cosine of +0.33. The gain is under twice what the fit misses its own energies by, so it doesn't show which state is really lower.", "In a classical Monte Carlo (UppASD) the cooled state orders at 8.4 K, against 19 K in mean field. That state isn't the collinear order that was calculated, but is nearly level with it and has no net moment either, so its temperatures are taken for the crystal's.", "The remaining notes are on the crystal's structure and ground state.", "The crystal's relaxation began in space group R-3m with 20 atoms in the primitive cell, and didn't keep that symmetry."]}, "run_times": {"this_property": ["r²SCAN+U single point, 20 runs (spin-polarised): from 15 s to 79 s (both of those: 80 atoms, 2×2×2 k-mesh) on 16 vCPUs, summing to 12 min.", "UppASD, classical Heisenberg Monte Carlo temperature scan with the model's ground state and spin waves (4 spins and 20 couplings per cell, supercells of some thousands of spins): 31 s on 16 vCPUs (AMD EPYC).", "Together these used 3.2 vCPU-hours."]}}